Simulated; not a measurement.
{"formula": "Ag2MgGeS4", "space_group": "Pmn2_1", "property": "Seebeck coefficient against doping and temperature", "of": {"carriers": "holes"}, "method": {"name": "Boltzmann equation at a constant relaxation time, on HSE06's bands with spin–orbit coupling, as our own script fitted them to its levels and r²SCAN's", "program": "The DFT code and BoltzTraP2 26.3.1", "known_error": "In our only tests with gaps over 1 eV in r²SCAN, on three oxides and TiCoSb, whose gaps reach 2.2 eV, it fell short of all 14 measured coefficients, typically by a third."}, "notes": ["BoltzTraP2 interpolated the bands from 116 k-points that symmetry leaves distinct, and misses further points near the edges by about 1 meV.", "Each mass is that of one parabolic band with as many holes and the same conductivity or Seebeck coefficient.", "The values without an axis are for grains of all orientations side by side.", "While one sign of carrier conducts, the coefficient depends on how the relaxation time changes with energy, and not on its length. The second set of values has scattering in proportion to the density of states, which in doped crystals missed measurements by more, nearly always falling short, and sometimes had the wrong sign.", "Doping only moves the Fermi level in the static crystal's bands, which is crude at 10²¹ per cm³. Phonon drag and polarons are left out, and whether the crystal can be so doped or so heated isn't calculated.", "The remaining notes are on the crystal's structure and ground state.", "r²SCAN puts Cu's and Ag's filled d levels too high, so such a compound's gap is typically 0.6 to 1.1 eV too narrow, and can close."], "structure": {"cell": {"a": 7.688, "b": 7.071, "c": 6.581}, "sites": [["Ag", "4b", 0.2413, 0.174, 0], ["Mg", "2a", 0, 0.3541, 0.4787], ["Ge", "2a", 0, 0.6713, 0.9849], ["S", "2a", 0, 0.3826, 0.8527], ["S", "2a", 0, 0.6659, 0.3224], ["S", "4b", 0.2366, 0.8291, 0.8824]], "relaxed_in": "r²SCAN", "starting_structure": "a calculated one from the Alexandria database"}, "values": {"net_doping_per_cm3": [1e+18, 1e+19, 1e+20, 1e+21], "seebeck_coefficient_microvolt_per_K": {"300 K": [544, 348, 174, 66], "600 K": [664, 467, 276, 116], "900 K": [725, 526, 331, 150]}, "seebeck_coefficient_with_scattering_by_density_of_states_microvolt_per_K": {"300 K": [468, 272, 99, 24], "600 K": [575, 377, 189, 57], "900 K": [642, 444, 251, 90]}, "seebeck_coefficient_by_axis_microvolt_per_K": {"a": {"300 K": [540, 345, 172, 68], "600 K": [664, 467, 276, 120], "900 K": [725, 527, 332, 151]}, "b": {"300 K": [556, 361, 184, 69], "600 K": [672, 474, 282, 118], "900 K": [730, 532, 336, 155]}, "c": {"300 K": [553, 357, 181, 53], "600 K": [659, 461, 268, 97], "900 K": [716, 518, 322, 143]}}, "conductivity_over_relaxation_time_1e18_per_ohm_m_s": {"300 K": [0.028, 0.27, 2.5, 19], "600 K": [0.022, 0.22, 2.1, 17], "900 K": [0.018, 0.18, 1.8, 15]}, "conductivity_over_relaxation_time_by_axis_1e18_per_ohm_m_s": {"a": {"300 K": [0.062, 0.62, 5.6, 42], "600 K": [0.049, 0.48, 4.7, 38], "900 K": [0.04, 0.4, 3.9, 34]}, "b": {"300 K": [0.0089, 0.088, 0.86, 6.8], "600 K": [0.0076, 0.076, 0.74, 6.3], "900 K": [0.0065, 0.065, 0.64, 5.5]}, "c": {"300 K": [0.012, 0.12, 1.1, 8.5], "600 K": [0.0095, 0.095, 0.92, 7.0], "900 K": [0.0076, 0.075, 0.74, 6.0]}}, "fermi_level_below_the_valence_band_top_eV": {"300 K": [-0.1, -0.04, 0.04, 0.17], "600 K": [-0.26, -0.14, -0.02, 0.15], "900 K": [-0.46, -0.28, -0.1, 0.12]}, "conductivity_mass_in_electron_masses": {"300 K": [1.0, 1.0, 1.1, 1.5], "600 K": [1.3, 1.3, 1.3, 1.6], "900 K": [1.6, 1.6, 1.6, 1.9]}, "seebeck_mass_in_electron_masses": {"300 K": [1.5, 1.5, 1.6, 2.3], "600 K": [1.9, 1.9, 1.9, 2.2], "900 K": [2.0, 2.0, 2.0, 2.0]}, "highest_power_factor_over_relaxation_time_1e10_W_per_m_K2_s": {"300 K": 9.5, "600 K": 24, "900 K": 35}, "doping_at_that_power_factor_per_cm3": {"300 K": 5e+20, "600 K": 6e+20, "900 K": 8e+20}, "seebeck_coefficient_at_that_power_factor_microvolt_per_K": {"300 K": 97, "600 K": 147, "900 K": 167}, "with_a_coefficient_of_at_least_100_microvolt_per_K": {"highest_power_factor_over_relaxation_time_1e10_W_per_m_K2_s": {"300 K": 9.5}, "doping_at_that_power_factor_per_cm3": {"300 K": 4e+20}, "seebeck_coefficient_at_that_power_factor_microvolt_per_K": {"300 K": 101}}, "gap_of_these_bands_eV": 2.2}, "ground_state": {"method": "r²SCAN", "program": "dft", "energy_above_hull_meV_per_atom": 8, "magnetic_order": "none"}, "notes_on_the_results": {"notes": ["The bands are r²SCAN's, corrected by a fit to HSE06's own levels at 38 k-points. Near the edges the fit misses a point that is left out of it by about 2 meV, on average.", "The bands have a gap of 2.20 eV, against a gap of 1.53 eV in r²SCAN with spin–orbit coupling.", "Within 0.3 eV of their top, the valence bands have maxima at Γ (one valley) and at Γ (one valley, 0.08 eV lower).", "The highest power factor is sought among the dopings of 10¹⁷ to 10²¹ per cm³ that give the coefficient the carriers' own sign, and leave the Fermi level within 0.5 eV of the gap. At 300 K its coefficient is under 100 μV/K in size, so the carriers' own conduction of heat would leave a poor thermoelectric."]}, "run_times": {"this_property": ["r²SCAN+SOC single point with band energies, 5 runs (16 atoms, 36 k-points): from 14 s (bands at 8 k-points) to 72 s (bands at 78 k-points) on 16 vCPUs (AMD EPYC), summing to 3.0 min.", "Gaussian-process model of a hybrid's correction to the bands, 3 runs: 1 to 3 s each on 4 vCPUs, summing to 6 s.", "HSE06+SOC single point with band energies, 5 runs (16 atoms, 3×3×3 k-mesh, bands at 6 k-points, light settings): 2.0 to 2.3 min each on 32 vCPUs (AMD EPYC), summing to 10 min.", "BoltzTraP2, band interpolation and Boltzmann transport (16 atoms, 18 bands, 116 irreducible k-points): 6 s on 4 vCPUs (AMD EPYC).", "BoltzTraP2, band interpolation and search for valleys (16 atoms, 18 bands, 116 irreducible k-points): 3 s on 4 vCPUs (AMD EPYC).", "Together these used 6.3 vCPU-hours."]}}